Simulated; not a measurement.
{"formula": "TiRh2", "space_group": "Cmmm", "property": "relaxed structure and formation energy", "method": {"name": "r²SCAN", "program": "dft", "known_error": "On alloys and other crystals with few anions or none in our tests, it missed measured formation enthalpies by 0.05 eV per atom and volumes by 1.5% on average. Its competing phases and elements may have used any of our builds. Put on one zero, their energies agreed within 0.13 meV per atom in nine of ten, but about one magnetic run in fifty ended in another state."}, "notes": ["A learned potential took the relaxation's first steps, and DFT finished it. No distortion of lower symmetry was looked for, except any that an order of spins or orbitals brings, so the crystal may be unstable against one.", "The hull is built from a list of measured and predicted phases of these elements, in the same method. Most of those were relaxed by a learned potential and then loosely by DFT, which in a few left the potential's cell as it was.", "In our tests the cohesive energies of 22 transition metals missed by 0.4 eV per atom on average, and a compound carries its elements' errors in proportion.", "The states at the Fermi level are averaged over about 0.1 eV.", "A label such as Rh1 counts that element's sites, in the structure's order.", "The formation energy is relative to ω-Ti (lower in r²SCAN than its usual form) and fcc Rh."], "values": {"formation_energy_eV_per_atom": -0.757, "energy_above_hull_meV_per_atom": 28, "cohesive_energy_eV_per_atom": 5.95, "band_gap_eV": 0.0, "states_at_fermi_level_per_eV_per_atom": 0.67, "unenhanced_sommerfeld_coefficient_mJ_per_K2_per_mol_of_atoms": 1.57, "density_g_per_cm3": 9.87, "volume_Å3_per_atom": 14.23, "magnetic_order": "none", "dimensions_of_bonding": 3, "is_polar": false, "nearest_neighbours_Å": {"Ti–Rh": 2.6}, "neighbours": {"Ti": "10 Rh at 2.60 to 2.84 Å and 2 Ti at 3.01 Å [cuboctahedron]", "Rh1": "4 Ti at 2.65 Å and 8 Rh (4 at 2.68 and 4 at 2.72 Å) [cuboctahedron]", "Rh2": "4 Ti at 2.60 Å and 8 Rh (4 at 2.68 and 4 at 2.77 Å) [cuboctahedron]", "Rh3": "6 Ti (4 at 2.68 and 2 at 2.84 Å) and 6 Rh (2 at 2.72, 2 at 2.76 and 2 at 2.77 Å) [cuboctahedron]"}, "lowest_mixture_of_other_formulas": [{"formula": "Ti3Rh5", "space_group": "Pbam", "share_of_atoms": 0.667, "formation_energy_eV_per_atom": -0.838, "structure_is_from": "the Materials Project"}, {"formula": "TiRh3", "space_group": "Pm-3m", "share_of_atoms": 0.333, "formation_energy_eV_per_atom": -0.671, "structure_is_from": "the Materials Project"}], "energy_above_that_mixture_meV_per_atom": 25}, "structure": {"cell": {"a": 3.852, "b": 11.913, "c": 3.722}, "sites": [["Ti", "4i", 0, 0.3472, 0], ["Rh", "2a", 0, 0, 0], ["Rh", "2c", 0.5, 0, 0.5], ["Rh", "4j", 0, 0.167, 0.5]], "relaxed_in": "r²SCAN", "before_relaxation": {"source": "a calculated one from the Alexandria database", "space_group": "Cmmm", "cell": {"a": 3.889, "b": 12.024, "c": 3.741}, "sites": [["Ti", "4i", 0, 0.3469, 0], ["Rh", "2a", 0, 0, 0], ["Rh", "2c", 0.5, 0, 0.5], ["Rh", "4j", 0, 0.1674, 0.5]]}}, "notes_on_the_results": {"notes": ["The crystal lies 28 meV per atom above another structure of this formula, one from OQMD in space group Pnma. That structure has a formation energy of −0.785 eV per atom and 14.2 Å³ per atom, and is listed with 12 atoms in its primitive cell. On its own mesh of k-points, that structure's gap is zero in r²SCAN.", "No lower state came from starting with parallel or opposed spins."]}, "run_times": {"relaxation_and_ground_state": ["The learned potential PET-MAD, first guess at the structure, which DFT may not use (6 atoms): 12 s on 4 vCPUs (AMD EPYC).", "r²SCAN single point, 13 runs: from 8 s (6 atoms, 378 k-points, light settings) to 51 s (12 atoms, 200 k-points, spin-polarised, light settings) on 4 vCPUs (Intel Xeon), summing to 4.8 min.", "r²SCAN relaxation (6 atoms, 448 k-points, 6 steps): 33 s on 4 vCPUs (Intel Xeon).", "r²SCAN relaxation (6 atoms, 972 k-points, 4 steps): 7 s on 16 vCPUs (AMD EPYC).", "r²SCAN single point with band energies (6 atoms, 540 k-points, bands at 375 k-points): 6 s on 16 vCPUs (AMD EPYC).", "Together these used 26 vCPU-minutes."]}}